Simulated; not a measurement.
{"formula": "NaY2AgS4", "space_group": "Imma", "property": "relaxed structure and formation energy", "method": {"name": "r²SCAN", "program": "dft", "known_error": "On compounds other than oxides and halides in our tests, it missed measured formation enthalpies by 0.06 eV per atom and volumes by 1.6% on average. Its competing phases and elements may have used any of our builds. Put on one zero, their energies agreed within 0.13 meV per atom in nine of ten, but about one magnetic run in fifty ended in another state."}, "notes": ["A learned potential took the relaxation's first steps, and DFT finished it. No distortion of lower symmetry was looked for, except any that an order of spins or orbitals brings, so the crystal may be unstable against one.", "The hull is built from a list of measured and predicted phases of these elements, in the same method. Most of those were relaxed by a learned potential and then loosely by DFT, which in a few left the potential's cell as it was.", "In our tests the cohesive energies of 22 transition metals missed by 0.4 eV per atom on average, and a compound carries its elements' errors in proportion.", "A label such as Y1 counts that element's sites, in the structure's order.", "The formation energy is relative to bcc Na, fcc Ag, hcp Y (ferromagnetic in r²SCAN, unlike the real metal; the moments lower that metal by about 40 meV per Y atom) and orthorhombic S₈.", "Our list of phases has no other structure of this formula, so none was compared.", "r²SCAN puts Cu's and Ag's filled d levels too high, so such a compound's gap is typically 0.6 to 1.1 eV too narrow, and can close."], "values": {"formation_energy_eV_per_atom": -1.834, "energy_above_hull_meV_per_atom": 22, "cohesive_energy_eV_per_atom": 4.83, "band_gap_eV": 2.08, "gap_is_direct": false, "least_direct_gap_eV": 2.56, "density_g_per_cm3": 4.11, "volume_Å3_per_atom": 22.05, "magnetic_order": "none", "dimensions_of_bonding": 3, "is_polar": false, "nearest_neighbours_Å": {"Y–S": 2.74, "Ag–S": 2.85, "Na–S": 2.87}, "neighbours": {"Na": "6 S at 2.87 Å [NaS₆ octahedron, angles 86 to 94°]", "Ag": "6 S (4 at 2.85 and 2 at 2.89 Å) [AgS₆ octahedron]", "Y1": "6 S (2 at 2.74 and 4 at 2.76 Å) [YS₆ octahedron]", "Y2": "6 S (4 at 2.74 and 2 at 2.75 Å) [YS₆ octahedron]", "S1": "3 Y at 2.74 Å, 2 Na at 2.87 Å and 1 Ag at 2.89 Å", "S2": "3 Y (1 at 2.75 and 2 at 2.76 Å), 2 Ag at 2.85 Å and 1 Na at 2.87 Å"}, "shortest_distances_of_other_pairs_Å": {"Na–Na": 3.93, "Ag–Y": 3.93, "Y–Y": 3.93, "Na–Ag": 3.97, "Na–Y": 3.97, "Ag–Ag": 3.99}, "lowest_mixture_of_other_formulas": [{"formula": "YAgS2", "space_group": "Pnma", "share_of_atoms": 0.5, "formation_energy_eV_per_atom": -1.566, "structure_is_by_analogy": true}, {"formula": "NaYS2", "space_group": "R-3m", "share_of_atoms": 0.5, "formation_energy_eV_per_atom": -2.146, "structure_is_from": "the Materials Project"}], "energy_above_that_mixture_meV_per_atom": 22}, "structure": {"cell": {"a": 7.854, "b": 7.988, "c": 11.247}, "sites": [["Na", "4c", 0.25, 0.25, 0.25], ["Ag", "4a", 0, 0, 0], ["Y", "4b", 0, 0, 0.5], ["Y", "4d", 0.25, 0.25, 0.75], ["S", "8h", 0, 0.0117, 0.7435], ["S", "8i", 0.2419, 0.25, 0.5054]], "relaxed_in": "r²SCAN", "before_relaxation": {"source": "a calculated one from the Alexandria database", "space_group": "Imma", "cell": {"a": 7.873, "b": 8.034, "c": 11.299}, "sites": [["Na", "4c", 0.25, 0.25, 0.25], ["Ag", "4a", 0, 0, 0], ["Y", "4b", 0, 0, 0.5], ["Y", "4d", 0.25, 0.25, 0.75], ["S", "8h", 0, 0.0122, 0.7431], ["S", "8i", 0.2417, 0.25, 0.5056]]}}, "notes_on_the_results": {"notes": ["Through its 6 S, Na shares edges with 2 Na, 4 Ag and 6 Y, and corners with 6 Y. Through its 6 S, Ag shares edges with 4 Na, 2 Ag and 6 Y, and corners with 6 Y. Through its 6 S, Y1 shares edges with 4 Na, 2 Ag and 6 Y, and corners with 6 Ag. Through its 6 S, Y2 shares edges with 2 Na, 4 Ag and 6 Y, and corners with 6 Na.", "No moments survive from a start with parallel spins.", "The band gap is indirect, from the zone-boundary point k = (0.5, 0, 0.5) to Γ. The least direct gap lies at a point near k = (0.17, 0, 0.25). Here k is in the reciprocal axes of the conventional cell."]}, "run_times": {"relaxation_and_ground_state": ["The learned potential PET-MAD, first guess at the structure, which DFT may not use (16 atoms): 14 s on 4 vCPUs (AMD EPYC).", "r²SCAN single point, 2 runs (16 atoms): 19 s (3×3×3 k-mesh, spin-polarised) and 23 s (5×5×5 k-mesh) on 4 vCPUs (Intel Xeon).", "r²SCAN relaxation (16 atoms, 3×3×3 k-mesh, 4 steps): 27 s on 4 vCPUs (Intel Xeon).", "r²SCAN single point with band energies (16 atoms, 3×3×3 k-mesh, bands at 46 k-points): 5 s on 16 vCPUs (AMD EPYC).", "r²SCAN single point with band energies (16 atoms, 3×3×3 k-mesh, bands at 34 k-points): 22 s on 4 vCPUs (Intel Xeon).", "Together these used 8.3 vCPU-minutes."]}}